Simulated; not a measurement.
{"formula": "La4GaNTe", "space_group": "Cmcm", "property": "electric field gradients and quadrupole couplings", "method": {"name": "r²SCAN+rVV10", "program": "dft", "known_error": "In our tests on 74 crystals, none a known magnet or with a U, 83 quadrupole couplings lay typically 10% from the measured ones, but small ones can be far off, and in four salts with nearly degenerate d orbitals Fe's Mössbauer splittings were mostly 1.6 to 3 times too large."}, "notes": ["The gradients are for atoms at rest. Vzz is the tensor's principal value of largest size. A coupling is the size of eQVzz/h, for the isotope's tabulated quadrupole moment Q (Stone, IAEA, INDC(NDS)-0833, 2021). A site's number counts its element's sites in the structure's order.", "Spin–orbit coupling is left out, which can move the gradients at and beside Te. In our tests it moved some heavy elements' by next to nothing, and Bi's in Bi₂Se₃ by over half.", "The gradients are those of the magnetic state, whose order, uneven filling of the orbitals or slight distortion can give a site a gradient or an asymmetry that the structure's symmetry forbids. Where it makes a site's atoms differ, the largest is given. An NQR line leaves out the hyperfine field of that order, which would split it."], "caution": "Some of these results are doubtful; see the notes after them.", "values": {"sites": {"La1": {"Vzz_1e21_V_per_m2": -17.8, "asymmetry": 0.51, "isotope": "139La", "quadrupole_coupling_size_MHz": 88.5, "highest_NQR_line_MHz": 18.5}, "La2": {"Vzz_1e21_V_per_m2": 7.34, "asymmetry": 0.29, "isotope": "139La", "quadrupole_coupling_size_MHz": 36.6, "highest_NQR_line_MHz": 7.77}, "La3": {"Vzz_1e21_V_per_m2": -32.8, "asymmetry": 0.31, "isotope": "139La", "quadrupole_coupling_size_MHz": 164, "highest_NQR_line_MHz": 34.7}, "Ga": {"Vzz_1e21_V_per_m2": -0.64, "asymmetry": 0.38, "Vzz_axis": "along b (towards a neighbouring La)", "isotope": "69Ga", "quadrupole_coupling_size_MHz": 2.64, "highest_NQR_line_MHz": 1.35}, "N": {"Vzz_1e21_V_per_m2": 3.31, "asymmetry": 0.07, "isotope": "14N", "quadrupole_coupling_size_MHz": 1.64, "highest_NQR_line_MHz": 1.25}, "Te": {"Vzz_1e21_V_per_m2": -7.99, "asymmetry": 0.72}}}, "structure": {"cell": {"a": 6.899, "b": 16.372, "c": 7.012}, "sites": [["La", "4c", 0, 0.0769, 0.25], ["La", "4c", 0, 0.4102, 0.25], ["La", "8d", 0.25, 0.25, 0], ["Ga", "4c", 0, 0.8837, 0.25], ["N", "4c", 0, 0.2286, 0.25], ["Te", "4c", 0, 0.6081, 0.25]], "relaxed_in": "r²SCAN+rVV10", "starting_structure": "a calculated one from the Alexandria database"}, "ground_state": {"method": "r²SCAN+rVV10", "program": "dft", "energy_above_hull_meV_per_atom": 105, "magnetic_order": "ferromagnetic", "kind_of_order_is_decided_in_this_method": false}, "notes_on_the_results": {"notes": ["At Ga, a coarser mesh of k-points changes the gradient by 14%.", "By Löwdin's projections, Ga's p orbital along the axis of Vzz holds 0.82 electrons, and the two across it 0.85 each on average. These counts move charge from anions to cations, so they compare only between sites with like neighbours, and to about 0.03 electron. In our tests an imbalance of under 0.2 electron followed the gradient poorly.", "At La1, La2, La3, N and Te, a coarser mesh of k-points may change the gradient by up to a quarter, or by 0.04 × 10²¹ V/m² where it is small.", "The remaining notes are on the crystal's structure and ground state.", "The magnetic order is undecided, since the lowest states are too close to rank with confidence. DFT often gives a metal weak moments that the real one lacks, so this one's may not be real."]}, "run_times": {"this_property": ["r²SCAN+rVV10 single point with electric field gradients, 2 runs (14 atoms, spin-polarised): 1.7 min (480 k-points) and 1.8 min (216 k-points) on 16 vCPUs.", "r²SCAN+rVV10 single point (14 atoms, 216 k-points, spin-polarised): 90 s on 16 vCPUs (Intel Xeon).", "Together these used 79 vCPU-minutes."]}}